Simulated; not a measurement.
{"formula": "Fe3GeN", "space_group": "Cmcm", "property": "relaxed structure and formation energy", "method": {"name": "r²SCAN", "program": "dft", "known_error": "On magnetic metals in our tests, it missed measured formation enthalpies by 0.08 eV per atom and volumes by 2% on average. Its competing phases and elements may have used any of our builds. Put on one zero, their energies agreed within 0.13 meV per atom in nine of ten, but about one magnetic run in fifty ended in another state."}, "notes": ["A learned potential took the relaxation's first steps, and DFT finished it. No distortion of lower symmetry was looked for, except any that an order of spins or orbitals brings, so the crystal may be unstable against one.", "The hull is built from a list of measured and predicted phases of these elements, in the same method. Most of those were relaxed by a learned potential and then loosely by DFT, which in a few left the potential's cell as it was.", "In our tests the cohesive energies of 22 transition metals missed by 0.4 eV per atom on average, and a compound carries its elements' errors in proportion.", "The states at the Fermi level are averaged over about 0.1 eV.", "A label such as Fe1 counts that element's sites, in the structure's order.", "Our list of phases has no other structure of this formula, so none was compared.", "r²SCAN can give a metal moments that are too large, or that the real one lacks, and can choose the wrong order."], "values": {"formation_energy_eV_per_atom": 0.013, "energy_above_hull_meV_per_atom": 118, "cohesive_energy_eV_per_atom": 4.52, "band_gap_eV": 0.0, "states_at_fermi_level_per_eV_per_atom": 0.45, "unenhanced_sommerfeld_coefficient_mJ_per_K2_per_mol_of_atoms": 1.06, "density_g_per_cm3": 7.5, "volume_Å3_per_atom": 11.25, "magnetic_order": "antiferromagnetic", "kind_of_order_is_decided_in_this_method": true, "net_moment_μB_per_formula_unit": 0.0, "dimensions_of_bonding": 3, "is_polar": false, "nearest_neighbours_Å": {"Fe–N": 1.9, "Fe–Ge": 2.51}, "neighbours": {"Fe1": "2 N at 1.90 Å (176° apart), 10 Fe (4 at 2.53, 2 at 2.90 and 4 at 2.97 Å) and 3 Ge at 2.75 Å", "Fe2": "2 N at 2.00 Å (93° apart), 3 Ge at 2.51 Å and 9 Fe at 2.53 to 2.97 Å", "Ge": "9 Fe (6 at 2.51 and 3 at 2.75 Å) and 2 Ge at 2.90 Å", "N": "6 Fe (2 at 1.90 and 4 at 2.00 Å) [NFe₆ octahedron, angles 81 to 99°]"}, "lowest_mixture_of_other_formulas": [{"formula": "Fe3Ge", "space_group": "Pm-3m", "share_of_atoms": 0.615, "formation_energy_eV_per_atom": -0.075, "structure_is_from": "the Materials Project"}, {"formula": "FeN", "space_group": "F-43m", "share_of_atoms": 0.277, "formation_energy_eV_per_atom": -0.15, "structure_is_from": "the Materials Project"}, {"formula": "Ge3N4", "space_group": "P6_3/m", "share_of_atoms": 0.108, "formation_energy_eV_per_atom": -0.164, "structure_is_from": "the Materials Project"}], "energy_above_that_mixture_meV_per_atom": 118}, "structure": {"cell": {"a": 2.904, "b": 10.179, "c": 7.613}, "sites": [["Fe", "4c", 0, 0.0069, 0.25], ["Fe", "8f", 0, 0.3697, 0.0481], ["Ge", "4c", 0, 0.7367, 0.25], ["N", "4a", 0, 0, 0]], "relaxed_in": "r²SCAN", "before_relaxation": {"source": "a calculated one from the Open Quantum Materials Database", "space_group": "Cmcm", "cell": {"a": 2.786, "b": 10.286, "c": 7.361}, "sites": [["Fe", "4c", 0, 0.0351, 0.25], ["Fe", "8f", 0, 0.3721, 0.0334], ["Ge", "4c", 0, 0.7448, 0.25], ["N", "4a", 0, 0, 0]]}}, "notes_on_the_results": {"notes": ["The formation energy is relative to ferromagnetic bcc Fe, diamond Ge and N₂ molecules."]}, "run_times": {"relaxation_and_ground_state": ["The learned potential PET-OMat, first guess at the structure, which DFT may not use (10 atoms): 12 s on 4 vCPUs (AMD EPYC).", "r²SCAN single point, 17 runs (10 atoms): from 5 s (288 k-points, light settings) to 41 s (288 k-points, spin-polarised, light settings) on 4 vCPUs, summing to 5.2 min.", "r²SCAN single point, 22 runs (spin-polarised): from 7 s (20 atoms, 144 k-points, light settings) to 26 s (10 atoms, 288 k-points, light settings) on 16 vCPUs, summing to 4.4 min.", "r²SCAN relaxation, 9 runs (spin-polarised): from 12 s (10 atoms, 320 k-points, 4 steps) to 83 s (10 atoms, 432 k-points, 14 steps) on 16 vCPUs (AMD EPYC), summing to 4.1 min.", "r²SCAN single point with band energies (20 atoms, 390 k-points, bands at 200 k-points, spin-polarised): 35 s on 16 vCPUs (AMD EPYC).", "Together these used 2.8 vCPU-hours."]}}